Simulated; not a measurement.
{"formula": "GaRhTaO6", "space_group": "P4_2nm", "property": "electric field gradients and quadrupole couplings", "method": {"name": "r²SCAN", "program": "dft", "known_error": "In our tests on 74 crystals, none a known magnet or with a U, 83 quadrupole couplings lay typically 10% from the measured ones, but small ones can be far off, and in four salts with nearly degenerate d orbitals Fe's Mössbauer splittings were mostly 1.6 to 3 times too large."}, "notes": ["The gradients are for atoms at rest. Vzz is the tensor's principal value of largest size. A coupling is the size of eQVzz/h, for the isotope's tabulated quadrupole moment Q (Stone, IAEA, INDC(NDS)-0833, 2021). A site's number counts its element's sites in the structure's order.", "Spin–orbit coupling is left out, which can move the gradients at and beside Ta. In our tests it moved some heavy elements' by next to nothing, and Bi's in Bi₂Se₃ by over half.", "The gradients are those of the magnetic state, whose order, uneven filling of the orbitals or slight distortion can give a site a gradient or an asymmetry that the structure's symmetry forbids. Where it makes a site's atoms differ, the largest is given. An NQR line leaves out the hyperfine field of that order, which would split it.", "The remaining notes are on the crystal's structure and ground state.", "The magnetic orders were compared without spin–orbit coupling, which is strong on Rh, and can change which is lowest.", "r²SCAN can choose the wrong magnetic order, or give one to a crystal that really has none."], "caution": "Some of these results are doubtful; see the notes after them.", "structure": {"cell": {"a": 4.605, "c": 9.118}, "sites": [["Ga", "2a", 0, 0, 0], ["Rh", "2a", 0, 0, 0.3331], ["Ta", "2a", 0, 0, 0.6615], ["O", "4c", 0.1948, 0.1948, 0.1665], ["O", "4c", 0.1981, 0.1981, 0.8322], ["O", "4c", 0.2012, 0.2012, 0.5035]], "relaxed_in": "r²SCAN", "starting_structure": "a calculated one from the Alexandria database"}, "values": {"sites": {"Ga": {"Vzz_1e21_V_per_m2": 2.46, "asymmetry": 0.42, "Vzz_axis": "at right angles to c", "isotope": "69Ga", "quadrupole_coupling_size_MHz": 10.2, "highest_NQR_line_MHz": 5.23}, "Rh": {"Vzz_1e21_V_per_m2": -14.9, "asymmetry": 0.27}, "Ta": {"Vzz_1e21_V_per_m2": 11.8, "asymmetry": 0.34, "isotope": "181Ta", "quadrupole_coupling_size_MHz": 904, "highest_NQR_line_MHz": 191}, "O1": {"Vzz_1e21_V_per_m2": 7.49, "asymmetry": 0.93, "isotope": "17O", "quadrupole_coupling_size_MHz": 4.63, "highest_NQR_line_MHz": 1.24}, "O2": {"Vzz_1e21_V_per_m2": 7.78, "asymmetry": 0.21, "isotope": "17O", "quadrupole_coupling_size_MHz": 4.82, "highest_NQR_line_MHz": 1.43}, "O3": {"Vzz_1e21_V_per_m2": 8.61, "asymmetry": 0.57, "isotope": "17O", "quadrupole_coupling_size_MHz": 5.33, "highest_NQR_line_MHz": 1.51}}}, "ground_state": {"method": "r²SCAN", "program": "dft", "energy_above_hull_meV_per_atom": 79, "magnetic_order": "antiferromagnetic"}, "notes_on_the_results": {"notes": ["By Löwdin's projections, Ga's p orbital along the axis of Vzz holds 0.42 electrons, and the two across it 0.45 each on average. These counts move charge from anions to cations, so they compare only between sites with like neighbours, and to about 0.03 electron. In our tests an imbalance of under 0.2 electron followed the gradient poorly.", "Where the asymmetry is near 1, Vzz's sign and axis say little.", "The remaining notes are on the crystal's structure and ground state.", "Without a U, the gap in r²SCAN of a compound with moments on an open d shell can be several times too narrow."]}, "run_times": {"this_property": ["r²SCAN single point with electric field gradients (36 atoms, 243 k-points, spin-polarised): 45 s on 16 vCPUs (AMD EPYC).", "r²SCAN single point (36 atoms, 243 k-points, spin-polarised): 61 s on 16 vCPUs (AMD EPYC).", "Together these used 28 vCPU-minutes."]}}